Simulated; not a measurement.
{"formula": "Cu15Ga4Si", "space_group": "P4/mmm", "property": "relaxed structure and formation energy", "method": {"name": "r²SCAN", "program": "dft", "known_error": "On alloys and other crystals with few anions or none in our tests, it missed measured formation enthalpies by 0.05 eV per atom and volumes by 1.5% on average. Its competing phases and elements may have used any of our builds. Put on one zero, their energies agreed within 0.13 meV per atom in nine of ten, but about one magnetic run in fifty ended in another state."}, "notes": ["A learned potential took the relaxation's first steps, and DFT finished it. No distortion of lower symmetry was looked for, except any that an order of spins or orbitals brings, so the crystal may be unstable against one.", "The hull is built from a list of measured and predicted phases of these elements, in the same method. Most of those were relaxed by a learned potential and then loosely by DFT, which in a few left the potential's cell as it was.", "In our tests the cohesive energies of 22 transition metals missed by 0.4 eV per atom on average, and a compound carries its elements' errors in proportion.", "The states at the Fermi level are averaged over about 0.1 eV.", "A label such as Cu1 counts that element's sites, in the structure's order.", "The formation energy is relative to fcc Cu, α-Ga and diamond Si.", "Our list of phases has no other structure of this formula, so none was compared."], "values": {"formation_energy_eV_per_atom": -0.086, "energy_above_hull_meV_per_atom": 16, "cohesive_energy_eV_per_atom": 3.81, "band_gap_eV": 0.0, "states_at_fermi_level_per_eV_per_atom": 0.26, "unenhanced_sommerfeld_coefficient_mJ_per_K2_per_mol_of_atoms": 0.61, "density_g_per_cm3": 8.7, "volume_Å3_per_atom": 12.03, "magnetic_order": "none", "dimensions_of_bonding": 3, "is_polar": false, "nearest_neighbours_Å": {"Cu–Cu": 2.52, "Cu–Si": 2.52, "Cu–Ga": 2.57}, "neighbours": {"Cu1": "8 Cu at 2.52 Å and 4 Si at 2.57 Å [cuboctahedron]", "Cu2, Cu3, Cu4 and Cu6": "8 Cu at 2.57 to 2.59 Å and 4 Ga at 2.57 to 2.58 Å [cuboctahedron]", "Cu5": "8 Cu (2 at 2.52, 4 at 2.57 and 2 at 2.59 Å), 2 Si at 2.52 Å and 2 Ga at 2.60 Å [cuboctahedron]", "Ga1 and Ga2": "12 Cu at 2.57 to 2.60 Å [cuboctahedron]", "Si": "12 Cu (8 at 2.52 and 4 at 2.57 Å) [cuboctahedron]"}, "shortest_distances_of_other_pairs_Å": {"Ga–Si": 3.61, "Ga–Ga": 3.63, "Si–Si": 3.63}, "lowest_mixture_of_other_formulas": [{"formula": "Cu3Ga", "space_group": "P6_3/mmc", "share_of_atoms": 0.533, "formation_energy_eV_per_atom": -0.105, "structure_is_from": "the Materials Project"}, {"formula": "Cu4Si", "space_group": "P2_13", "share_of_atoms": 0.25, "formation_energy_eV_per_atom": -0.081, "structure_is_from": "our own calculations"}, {"formula": "Cu9Ga4", "space_group": "P-43m", "share_of_atoms": 0.217, "formation_energy_eV_per_atom": -0.118, "structure_is_from": "the Materials Project"}], "energy_above_that_mixture_meV_per_atom": 16}, "structure": {"cell": {"a": 3.633, "c": 18.224}, "sites": [["Cu", "1a", 0, 0, 0], ["Cu", "2e", 0, 0.5, 0.5], ["Cu", "2g", 0, 0, 0.1971], ["Cu", "2g", 0, 0, 0.3992], ["Cu", "4i", 0, 0.5, 0.096], ["Cu", "4i", 0, 0.5, 0.2985], ["Ga", "2h", 0.5, 0.5, 0.198], ["Ga", "2h", 0.5, 0.5, 0.3993], ["Si", "1c", 0.5, 0.5, 0]], "relaxed_in": "r²SCAN", "before_relaxation": {"source": "a calculated one from the Alexandria database", "space_group": "P4/mmm", "cell": {"a": 3.673, "c": 18.572}, "sites": [["Cu", "1a", 0, 0, 0], ["Cu", "2e", 0, 0.5, 0.5], ["Cu", "2g", 0, 0, 0.1967], ["Cu", "2g", 0, 0, 0.3986], ["Cu", "4i", 0, 0.5, 0.0956], ["Cu", "4i", 0, 0.5, 0.2977], ["Ga", "2h", 0.5, 0.5, 0.1968], ["Ga", "2h", 0.5, 0.5, 0.3986], ["Si", "1c", 0.5, 0.5, 0]]}}, "notes_on_the_results": {"notes": ["The relaxed crystal is itself among the listed phases, one from Alexandria.", "No lower state came from starting with parallel spins."]}, "run_times": {"relaxation_and_ground_state": ["The learned potential PET-MAD, first guess at the structure, which DFT may not use (20 atoms): 11 s on 4 vCPUs (AMD EPYC).", "r²SCAN single point, 4 runs (20 atoms): from 24 s (128 k-points, light settings) to 43 s (128 k-points, spin-polarised, light settings) on 4 vCPUs (Intel Xeon), summing to 2.4 min.", "r²SCAN single point (20 atoms, 900 k-points): 23 s on 16 vCPUs (Intel Xeon).", "r²SCAN relaxation, 2 runs (20 atoms): 26 s (162 k-points, 5 steps) and 3.1 min (900 k-points, 6 steps) on 16 vCPUs (Intel Xeon).", "r²SCAN single point with band energies (20 atoms, 256 k-points, bands at 124 k-points): 24 s on 16 vCPUs (Intel Xeon).", "Together these used 80 vCPU-minutes."]}}